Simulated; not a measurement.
{"formula": "Ca2BN2", "space_group": "I4/mmm", "property": "a calculation that gave no result", "of": {"calculation": "magnetocrystalline anisotropy", "settings": {"functional": "r2SCAN", "self-consistent": false}}, "method": {"name": "magnetocrystalline anisotropy, for the crystal as relaxed in r²SCAN", "program": "dft"}, "caution": "The crystal's structure or ground state is in some doubt; see the notes after the results.", "structure": {"cell": {"a": 4.663, "c": 8.352}, "sites": [["Ca", "4d", 0, 0.5, 0.25], ["B", "2a", 0, 0, 0], ["N", "4e", 0, 0, 0.1617]], "relaxed_in": "r²SCAN", "starting_structure": "a calculated one from the Alexandria database"}, "ground_state": {"method": "r²SCAN", "program": "dft", "energy_above_hull_meV_per_atom": 102, "magnetic_order": "ferromagnetic", "kind_of_order_is_decided_in_this_method": false}, "notes_on_the_results": {"notes": ["The anisotropy is not settled, since the spins' response to spin–orbit coupling could not be solved.", "The remaining notes are on the crystal's structure and ground state.", "The magnetic order is undecided, since no order with opposed spins was tried. DFT often gives a metal weak moments that the real one lacks, so this one's may not be real."]}, "run_times": {"this_calculation": ["r²SCAN single point with force-theorem magnetic anisotropy, stopped by an error (5 atoms, 432 k-points, spin-polarised): 8 s on 16 vCPUs (Intel Xeon)."]}}